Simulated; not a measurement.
{"series": "Ge on the Si site of amorphous SiO₂ in a stack of SiO₂ on strained Si₀.₇₅Ge₀.₂₅(001), by its depth at interface 1, strained Si₀.₇₅Ge₀.₂₅(001) under SiO₂", "what_changes": "its depth, and with it the local bonds and strain, and the potential of any built-in field, which in a glass is an accident of this small cell", "about": "These values are gathered from the members' own records, and the series may have further members that aren't given here. A pair of members is compared in the methods that have both. The methods disagree on it if two put it in opposite orders, each by more than any stated margin, and it's otherwise too close to tell if one is within that margin. Signs are counted likewise. A percentage is null where the mean size is within the margin. Agreement between methods doesn't show that they're right.", "quantities": [{"quantity": "the formation energy of charge 0, in eV, with atoms exchanged with their elements", "methods_and_checks": ["Plane-wave PAW DFT, with waves that fade out about a cutoff of 510 eV and end at 561, the one k-point (¼, ¼, ¼) and 0.01 eV of Gaussian smearing. The meta-GGA r²SCAN and the screened hybrid HSE06 each relaxed all the atoms, at a fixed lattice. Each cell is a periodic stack of 200 to 350 atoms or so, and a charge's images are corrected for in a model of layered dielectrics. Each charge has the lowest form that a search found near that site with the charge kept at the defect. Where a level lies outside the stack's gap, one of its charges is only metastable, and may lie several eV over a form that gives its carrier to the bands. A layer's band edges are calculated apart, in the same functional on a k-mesh, and lined up by the potential at its inner atoms. They are the bulk material's, and lack a thin layer's confinement, though a monolayer's are those of the lone sheet. A crystal's have r²SCAN's shift from spin–orbit coupling, which nothing else has, and a glass's lie in the tails of its bands. Against 10 measured levels of dangling bonds at Si and SiC under SiO₂, HSE06 was 0.58 eV off on average (28% of the gap). That failed our check, as it did no better between like cases than predicting no change. On Si its +1/0 levels were on average 0.31 eV too low (28%), and its 0/−1 levels 0.13 eV too high (12%). On SiC those of a C adatom over a second-layer C, which may not be the measured centre, were 2.01 eV too high (62%). Against 46 measured levels of main-group defects in bulk crystals, placed in the middle of such stacks' channels, HSE06 gave a value for 43, and was 0.13 eV off on average (7% of the gap). That missed our marks, but beat predicting no change between like cases. Against 24 measured levels of transition metals placed likewise, HSE06 was 0.18 eV off on average (13% of the gap). That passed our check. Against 9 measured levels in insulators, which are less surely assigned, HSE06 gave a value for 7, and was 0.54 eV off on average (8% of the insulator's calculated gap), mostly too low. That missed our marks, but beat predicting no change between like cases. Against 36 measured valence offsets at insulators, HSE06 was 0.73 eV off on average (36% of their size), mostly too low. That missed our marks, but beat predicting no change between like cases. HSE06's isotropic hyperfine couplings were a median of 22% from 9 measured ones. That missed our marks, but beat predicting no change between like cases. On SiO₂ on strained Si₀.₇₅Ge₀.₂₅(001): The disorder of so small a cell leaves a built-in field of about 0.5 V/nm in the film, in HSE06, which shifts its levels with depth. The alloy's order has two planes of pure Si and two of half Ge in turn, which a trend with depth will follow. The three planes beside interface 2 have no Ge."], "members": [{"member": "1.2 Å into the amorphous SiO₂ from interface 1, strained Si₀.₇₅Ge₀.₂₅(001) under SiO₂ (at Si131, which was bonded to four O)", "HSE06": 3.69, "HISS": 3.88, "r²SCAN": 3.77}, {"member": "2.2 Å into the amorphous SiO₂ from interface 1, strained Si₀.₇₅Ge₀.₂₅(001) under SiO₂ (at Si138, which was bonded to four O)", "HSE06": 3.69, "HISS": 3.87, "r²SCAN": 3.74}, {"member": "3.0 Å into the amorphous SiO₂ from interface 1, strained Si₀.₇₅Ge₀.₂₅(001) under SiO₂ (at Si135, which was bonded to four O)", "HSE06": 3.75, "HISS": 3.97, "r²SCAN": 3.84}, {"member": "5.8 Å into the amorphous SiO₂ from interface 1, strained Si₀.₇₅Ge₀.₂₅(001) under SiO₂ (at Si132, which was bonded to four O)", "HSE06": 3.68, "HISS": 3.9, "r²SCAN": 3.76}], "agreement": {"margin": 0.05, "all methods": {"on_each_member's_sign": {"agree": 4, "disagree": 0}, "on_each_pair's_order": {"agree": 3, "disagree": 0, "too_close_to_tell": 3}}, "HISS against HSE06": {"on_each_member's_sign": {"agree": 4, "disagree": 0}, "on_each_pair's_order": {"agree": 3, "disagree": 0, "too_close_to_tell": 3}, "mean_difference": 0.203, "mean_absolute_difference_as_percent_of_the_mean_size": 5.5, "mean_absolute_difference_in_changes_between_members_as_percent_of_their_mean_size": null}, "r²SCAN against HSE06": {"on_each_member's_sign": {"agree": 4, "disagree": 0}, "on_each_pair's_order": {"agree": 3, "disagree": 0, "too_close_to_tell": 3}, "mean_difference": 0.075, "mean_absolute_difference_as_percent_of_the_mean_size": 2.0, "mean_absolute_difference_in_changes_between_members_as_percent_of_their_mean_size": null}}}]}